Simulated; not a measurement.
{"formula": "LaScMn2Si2C", "space_group": "Cm", "property": "plasma frequency and Fermi velocity", "method": {"name": "r²SCAN", "program": "The DFT code and BoltzTraP2 26.3.1", "known_error": "In our tests on 28 metals, its plasma frequencies missed the measured ones by 13% in the median and were mostly too high, most of all in the magnets Fe and FeSn, at 1.7 and 2.6 times the measured."}, "notes": ["BoltzTraP2 interpolated the bands from 3634 irreducible k-points. The sums over the Fermi surface are at 300 K, without spin–orbit coupling. The plasma frequency is Drude's, unscreened. All electrons are taken to have one mean free path λ, which isn't calculated. Correlations that make electrons heavier are left out.", "These are the figures of the magnetic order that is given, and can change much with that order.", "The remaining notes are on the crystal's structure and ground state.", "r²SCAN can give a metal moments that are too large, or that the real one lacks, and can choose the wrong order."], "structure": {"cell": {"a": 10.971, "b": 3.922, "c": 7.045, "beta": 129.14}, "sites": [["La", "2a", 0, 0, 0], ["Sc", "2a", 0.1304, 0, 0.5757], ["Mn", "2a", 0.3712, 0, 0.2131], ["Mn", "2a", 0.7756, 0, 0.3845], ["Si", "2a", 0.4296, 0, 0.6056], ["Si", "2a", 0.709, 0, 0.9697], ["C", "2a", 0.5825, 0, 0.3293]], "relaxed_in": "r²SCAN", "starting_structure": "a calculated one from the Open Quantum Materials Database"}, "values": {"plasma_frequency_eV": 1.18, "rms_fermi_velocity_1e5_m_per_s": 1.57, "resistivity_times_mean_free_path_1e-16_ohm_m2": 60.2, "lowest_plasma_frequency_eV": 1.03, "highest_plasma_frequency_eV": 1.26, "resistivity_times_mean_free_path_along_best_axis_1e-16_ohm_m2": 53.1, "resistivity_times_mean_free_path_along_worst_axis_1e-16_ohm_m2": 75.5, "spin_polarisation_of_current_percent": 9}, "ground_state": {"method": "r²SCAN", "program": "dft", "energy_above_hull_meV_per_atom": 110, "magnetic_order": "ferrimagnetic"}, "notes_on_the_results": {"notes": ["The plasma frequency is 1.26 eV at 13° from c, 1.23 along b and 1.03 at 13° from the normal to the bc plane, with a root mean square of 1.18.", "The resistivity times λ is 53.1 × 10⁻¹⁶ Ω m² along b, 56.3 at 16° from c and 75.5 at 16° from the normal to the bc plane, with a harmonic mean of 60.2.", "The mean plasma frequency is 0.87 eV for the spin of the positive moments and 0.80 eV for the spin of the negative moments, which add in squares. In these sums the two spins have 0.20 and 0.16 states per eV and atom, with root-mean-square velocities of 1.56 and 1.58 × 10⁵ m/s. With one relaxation time, the current's spin polarisation is 9%, in favour of the spin of the positive moments."]}, "run_times": {"this_property": ["r²SCAN single point with band energies, 11 runs (7 atoms, 756 k-points, spin-polarised): from 21 s (bands at 320 k-points) to 46 s (bands at 908 k-points) on 16 vCPUs (AMD EPYC), summing to 6.9 min.", "BoltzTraP2, band interpolation and Boltzmann transport, 3 runs (7 atoms): from 5 s (6 bands, 186 irreducible k-points) to 13 s (8 bands, 1,307 irreducible k-points) on 4 vCPUs (AMD EPYC), summing to 23 s.", "BoltzTraP2, band interpolation and Boltzmann transport (7 atoms, 8 bands, 3,634 irreducible k-points): 55 s on 32 vCPUs (AMD EPYC).", "Together these used 2.3 vCPU-hours."]}}